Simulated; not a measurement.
{"formula": "NaAg2Br3", "space_group": "I4/mmm", "property": "relaxed structure and formation energy", "method": {"name": "r²SCAN+rVV10", "program": "dft"}, "notes": ["The hull is built from a list of measured and predicted phases of these elements, in the same method. Most of those were relaxed by a learned potential and then loosely by DFT, which in a few left the potential's cell as it was.", "In our tests the cohesive energies of 22 transition metals missed by 0.4 eV per atom on average, and a compound carries its elements' errors in proportion.", "A label such as Br1 counts that element's sites, in the structure's order.", "The formation energy is relative to bcc Na, fcc Ag and solid Br₂.", "r²SCAN+rVV10 puts Cu's and Ag's filled d levels too high, so such a compound's gap is typically 1 to 2 eV too narrow, and can close."], "values": {"formation_energy_eV_per_atom": -0.883, "energy_above_hull_meV_per_atom": 7, "cohesive_energy_eV_per_atom": 2.87, "band_gap_eV": 1.66, "gap_is_direct": false, "least_direct_gap_eV": 3.28, "density_g_per_cm3": 5.49, "volume_Å3_per_atom": 24.11, "magnetic_order": "none", "dimensions_of_bonding": 3, "is_polar": false, "nearest_neighbours_Å": {"Ag–Br": 2.86, "Na–Br": 2.89}, "neighbours": {"Na": "6 Br (4 at 2.89 and 2 at 2.93 Å) [NaBr₆ octahedron]", "Ag": "6 Br (1 at 2.86, 1 at 2.88 and 4 at 2.89 Å) [AgBr₆ octahedron]", "Br1": "2 Ag at 2.88 Å and 4 Na at 2.89 Å", "Br2": "5 Ag (1 at 2.86 and 4 at 2.89 Å) and 1 Na at 2.93 Å"}, "lowest_mixture_of_other_formulas": [{"formula": "AgBr", "space_group": "Fm-3m", "share_of_atoms": 0.667, "formation_energy_eV_per_atom": -0.436, "structure_is_from": "the Materials Project"}, {"formula": "NaBr", "space_group": "Fm-3m", "share_of_atoms": 0.333, "formation_energy_eV_per_atom": -1.8, "structure_is_from": "the Materials Project"}], "energy_above_that_mixture_meV_per_atom": 7}, "structure": {"cell": {"a": 4.085, "c": 17.342}, "sites": [["Na", "2a", 0, 0, 0], ["Ag", "4e", 0, 0, 0.3341], ["Br", "2b", 0, 0, 0.5], ["Br", "4e", 0, 0, 0.169]], "relaxed_in": "r²SCAN+rVV10", "before_relaxation": {"source": "a calculated one from the Alexandria database", "space_group": "Imm2", "cell": {"a": 4.541, "b": 13.628, "c": 6.372}, "sites": [["Na", "2a", 0, 0, 0], ["Ag", "4d", 0, 0.3317, 0.0001], ["Br", "2b", 0, 0.5, 0.2325], ["Br", "4d", 0, 0.1721, 0.2607]]}}, "notes_on_the_results": {"notes": ["DFT reaches this structure both by itself and after a learned potential has taken the relaxation's first steps. No distortion of lower symmetry was looked for, except any that an order of spins or orbitals brings, so the crystal may be unstable against one.", "The crystal's relaxation began in space group Imm2 with 6 atoms in the primitive cell, and ended within 0.03 Å of the higher symmetry of space group I4/mmm.", "Through its 6 Br, Na shares edges with 4 Na and 8 Ag, and corners with 4 Na (Na–Br–Na 180°) and 2 Ag. Through its 6 Br, Ag shares edges with 4 Na and 8 Ag, and corners with 1 Na and 5 Ag (Ag–Br–Ag 178 to 180°).", "Another structure of this formula, one from Alexandria in space group Imm2, lies 92 meV per atom above the crystal.", "No moments survive from a start with parallel spins.", "The band gap is indirect, from a point near k = (0.52, 0, 0) to Γ. The least direct gap lies at Γ. Here k is in the reciprocal axes of the conventional cell."], "on_the_method": {"known_error": "On compounds with a large volume per atom in our tests, it missed measured formation enthalpies by 0.06 eV per atom and volumes by 1.7% on average. Its competing phases and elements may have used any of our builds. Put on one zero, their energies agreed within 0.13 meV per atom in nine of ten, but about one magnetic run in fifty ended in another state."}}, "run_times": {"relaxation_and_ground_state": ["The learned potential PET-MAD, first guess at the structure, which DFT may not use (6 atoms): 17 s on 4 vCPUs (AMD EPYC).", "r²SCAN+rVV10 single point, 2 runs (6 atoms, spin-polarised): 7 s (64 k-points) and 7 s (48 k-points) on 4 vCPUs (AMD EPYC).", "r²SCAN+rVV10 relaxation, 5 runs (6 atoms): from 7 s (64 k-points, 4 steps) to 20 s (48 k-points, 16 steps) on 4 vCPUs, summing to 56 s.", "r²SCAN+rVV10 relaxation (6 atoms, 243 k-points, 2 steps): 8 s on 16 vCPUs (Intel Xeon).", "r²SCAN+rVV10 single point with band energies, 6 runs (6 atoms, 64 k-points): from 7 s (bands at 14 k-points) to 18 s (bands at 94 k-points) on 4 vCPUs, summing to 68 s.", "Together these used 12 vCPU-minutes."]}}